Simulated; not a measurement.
{"formula": "ScRhAu", "space_group": "P6_3/mmc", "property": "optical response and colour of a metal", "method": {"name": "r²SCAN", "program": "dft", "known_error": "In our tests on 21 metals, its reflectance near 633 nm missed the measured one by 4 percentage points in the median, but by 19 to 28 in copper, TiN and AuAl₂, and in an earlier test by 38 in VN."}, "notes": ["The spectrum is that of independent particles, without local fields or spin–orbit coupling. The free electrons' damping isn't calculated, but taken as 0.1 eV. The transitions between bands are smeared by 0.1 eV, and their lifetimes, which would smooth peaks and dips, are left out.", "A reflectance is a flat surface's at normal incidence, and the colour is that of its mirror reflection in daylight. They and ε are means over polarisations. The film is free-standing and has that mean ε, and the sunlight is AM1.5G. The sphere is far smaller than the wavelength, and a value for a range is a mean over photon energy.", "r²SCAN puts the filled d bands of Au too high, so any transitions from them begin too low, in a true metal by some tenths of an eV.", "The lowest plasmon is taken as the first energy at which ε₁ rises through zero with an ε₂ under 2, or under 5 if that zero is sharp. The strongest peak of energy loss can lie far higher."], "structure": {"cell": {"a": 4.59, "c": 5.498}, "sites": [["Sc", "2c", "1/3", "2/3", 0.25], ["Rh", "2d", "1/3", "2/3", 0.75], ["Au", "2a", 0, 0, 0]], "relaxed_in": "r²SCAN", "starting_structure": "a calculated one from the Alexandria database"}, "values": {"unscreened_plasma_energy_of_free_electrons_eV": 4.68, "least_unscreened_plasma_energy_over_polarisations_eV": 4.4, "polarisation_of_plasmon_and_onset": "none, as they are those of the mean ε", "lowest_plasmon_eV": 7.58, "interband_onset_eV": null, "reflectance_percent": {"450 nm": 55, "550 nm": 56, "633 nm": 58, "650 nm": 58}, "permittivity_at_633_nm": {"ε1": 2.8, "ε2": 29}, "interband_ε2": {"0.5 eV": 56, "0.75 eV": 25, "1 eV": 11, "1.25 eV": 18, "1.5 eV": 21, "2 eV": 28, "3 eV": 17, "5 eV": 8.8}, "colour_CIELAB": {"L*": 80, "a*": 1, "b*": 1, "C*": 2}, "sunlight_absorbed_by_an_opaque_piece_percent": 42, "daylight_through_a_10_nm_film_percent": 18, "width_of_hyperbolic_range_eV": 0.23, "absorption_of_a_small_sphere_in_water_um2_per_um3": {"400 to 700 nm": 12, "700 to 1350 nm": 5.8}, "mean_interband_ε2_from_800_to_2500_nm": 22}, "ground_state": {"method": "r²SCAN", "program": "dft", "energy_above_hull_meV_per_atom": 90, "magnetic_order": "none"}, "notes_on_the_results": {"notes": ["The free electrons' plasma energy is 4.68 eV (4.8 across c and 4.4 along c). The mean ε₁ first rises through zero at 1.08 eV, but with an ε₂ of 14 that is too damped to count as a plasmon. The lowest zero that is sharp, or has little loss, is the plasmon at 7.58 eV. By axis, the lowest plasmons are: 7.53 eV (a zero at 1.27 eV is too damped) across c and none under 8 eV (a zero at 0.77 eV is too damped) along c.", "Up to 8 eV, the mean ε₂ of the transitions between bands has local peaks of 30 at 1.9 eV and 12 at 4.4 eV. It is already over 1 at 0.3 eV, the lowest energy that is looked at, so no onset is given. A clear window, in which it stays under 1 just above the plasmon, is looked for only where the plasmon lies under 5 eV.", "At 633 nm, by axis, ε is 5.3 + 27i across c and −2.1 + 31i along c. Depending on the polarisation, it reflects 56% across c and 62% along c, a contrast of 6 points.", "Between 0.5 and 5 eV, a small sphere of it in water absorbs with its most prominent peak at 3.92 eV, where its cross-section for each volume is 41 μm² per μm³ and ε is −0.28 + 8.1i for the polarisation that absorbs most. By 5 eV that cross-section has risen further, to 62. The sphere's plasmon needs ε₁ near −3.5 and a small ε₂.", "From 0.91 eV to 1.14 eV the crystal is hyperbolic: ε₁ is negative for one polarisation and positive for another, and in both larger in size than ε₂. The loss matters least at 1.00 eV, where ε is −23 + 12i across c and 23 + 16i along c. Its lower end is set by the positive ε₁, and just beyond it ε is 13 + 14i along c. Its upper end is set by the positive ε₁, and just beyond it ε is 30 + 31i along c."]}, "run_times": {"this_property": ["r²SCAN single point with independent-particle optics (6 atoms, 800 k-points, 99 bands, k·p interpolation between the k-points): 1.8 min on 4 vCPUs (Intel Xeon)."]}}